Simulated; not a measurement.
{"formula": "SiSe2", "space_group": "Ibam", "property": "relaxed structure and ground state", "method": {"name": "vdW-DF3-opt2", "program": "VASP 6.6.1", "in_general": "The crystal is relaxed with density functional theory in VASP, a plane-wave PAW code, using vdW-DF3-opt2, a nonlocal van der Waals functional, with spin. DFT starts from a learned potential's guess (PET-MAD or PET-OMat) where that lies near the starting structure, and from the starting structure too where the guess goes far. A few collinear magnetic orders are tried wherever a moment survives, and the relaxation keeps the starting symmetry unless such an order lowers it. All this is at 0 K, for perfectly ordered crystals, without zero-point energy, spin–orbit coupling or a Hubbard U. VASP gives the energies, forces and stresses, and our own optimiser moves the atoms and the cell, with the stress corrected for the finite cutoff."}, "values": {"volume_Å3_per_atom": 27.25, "density_g_per_cm3": 3.78, "formation_energy_eV_per_atom": -0.364, "band_gap_eV": 1.38, "least_direct_gap_eV": 1.6, "magnetic_order": "none"}, "structure": {"cell": {"a": 5.976, "b": 9.293, "c": 5.888}, "sites": [["Si", "4a", 0, 0, 0.25], ["Se", "8j", 0.2208, 0.1277, 0]], "relaxed_in": "vdW-DF3-opt2", "starting_structure": "a measured one from the Crystallography Open Database", "before_relaxation": {"space_group": "Ibam", "cell": {"a": 5.998, "b": 9.669, "c": 5.851}, "sites": [["Si", "4a", 0, 0, 0.25], ["Se", "8j", 0.2116, 0.1234, 0]]}}, "measured": ["Measured at an unlisted temperature: a = 5.998 Å, b = 9.669 Å and c = 5.851 Å (Peters and Krebs, Acta Crystallographica B 38, 1270, 1982; COD 2107125). The relaxed volume is 3.6% smaller. In the measured cell, the relaxed fractional coordinates put every atom within 0.07 Å of its measured place."], "notes_on_the_results": {"notes": ["Relaxed SiSe₂: space group Ibam, 6 atoms in the primitive cell, 27.25 Å³ per atom, 3.78 g/cm³", "Neighbours: Si has 4 Se at 2.31 Å [SiSe₄ tetrahedron, angles 101 to 118°]. Se has 2 Si at 2.31 Å (79° apart). The shortest Si–Si distance is 2.94 Å.", "The strongest bonds, judged by their lengths, form chains, and the shortest contact between those is Se–Se at 3.74 Å.", "Formation energy: −0.364 eV per atom, from Si (space group Fd-3m) and trigonal Se (space group P3_121).", "Magnetism: no moments survive from a start with parallel spins.", "Band gap (vdW-DF3-opt2): 1.38 eV, indirect, from a point near k = (0.6, 0, 0) to the zone-boundary point k = (0, 1, 0). The least direct gap is 1.60 eV, at the zone-boundary point k = (0, 1, 0). Here k is in the reciprocal axes of the conventional cell."]}, "run_times": {"this_calculation": ["VASP, vdW-DF3-opt2 single point (6 atoms, 3×3×3 k-mesh, spin-polarised, light settings): 27 s on 16 vCPUs (Intel Xeon).", "The learned potential PET-OMat, finite-difference Hessian to precondition DFT's relaxation, 3 runs (6 atoms): 7 to 9 s each on 4 vCPUs (AMD EPYC), summing to 25 s.", "VASP, vdW-DF3-opt2 relaxation, 3 runs (6 atoms): from 67 s (3×3×3 k-mesh, 3 steps) to 1.9 min (3×3×3 k-mesh, 6 steps) on 16 vCPUs, summing to 4.2 min.", "VASP, vdW-DF3-opt2 single point with band energies (6 atoms, 72 k-points, bands at 89 k-points): 32 s on 16 vCPUs (AMD EPYC).", "Together these used 85 vCPU-minutes."]}}